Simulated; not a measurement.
{"formula": "Y2Co2Ga3", "space_group": "C2/m", "property": "electric field gradients and quadrupole couplings", "method": {"name": "r²SCAN", "program": "dft", "known_error": "In our tests on 74 crystals, none a known magnet or with a U, 83 quadrupole couplings lay typically 10% from the measured ones, but small ones can be far off, and in four salts with nearly degenerate d orbitals Fe's Mössbauer splittings were mostly 1.6 to 3 times too large."}, "notes": ["The gradients are for atoms at rest. Vzz is the tensor's principal value of largest size. A coupling is the size of eQVzz/h, for the isotope's tabulated quadrupole moment Q (Stone, IAEA, INDC(NDS)-0833, 2021). A site's number counts its element's sites in the structure's order.", "The gradients are those of the magnetic state, whose order, uneven filling of the orbitals or slight distortion can give a site a gradient or an asymmetry that the structure's symmetry forbids. Where it makes a site's atoms differ, the largest is given. An NQR line leaves out the hyperfine field of that order, which would split it.", "The remaining notes are on the crystal's structure and ground state.", "r²SCAN puts the magnetic metals Cr, Fe and Co too low in energy beside many of their compounds, so one that has been made can seem unstable, most of all where that element is among its competing phases.", "r²SCAN can give a metal moments that are too large, or that the real one lacks, and can choose the wrong order."], "caution": "Some of these results are doubtful; see the notes after them.", "structure": {"cell": {"a": 10.046, "b": 3.954, "c": 6.904, "beta": 116.62}, "sites": [["Y", "4i", 0.3567, 0, 0.2281], ["Co", "4i", 0.3699, 0, 0.8037], ["Ga", "2a", 0, 0, 0], ["Ga", "4i", 0.1452, 0, 0.4453]], "relaxed_in": "r²SCAN", "starting_structure": "a calculated one from the Alexandria database"}, "values": {"sites": {"Y": {"Vzz_1e21_V_per_m2": -7.15, "asymmetry": 0.49}, "Co": {"Vzz_1e21_V_per_m2": -2.71, "asymmetry": 0.45, "isotope": "59Co", "quadrupole_coupling_size_MHz": 27.5, "highest_NQR_line_MHz": 5.78}, "Ga1": {"Vzz_1e21_V_per_m2": 10.6, "asymmetry": 0.97, "Vzz_axis": "at 77° to its shortest bond (to Co)", "isotope": "69Ga", "quadrupole_coupling_size_MHz": 44.0, "highest_NQR_line_MHz": 25.2}, "Ga2": {"Vzz_1e21_V_per_m2": 5.96, "asymmetry": 0.83, "Vzz_axis": "along a", "isotope": "69Ga", "quadrupole_coupling_size_MHz": 24.6, "highest_NQR_line_MHz": 13.7}}}, "ground_state": {"method": "r²SCAN", "program": "dft", "energy_above_hull_meV_per_atom": 97, "magnetic_order": "antiferromagnetic"}, "notes_on_the_results": {"notes": ["By Löwdin's projections, Ga1's p orbital along the axis of Vzz holds 0.74 electrons, and the two across it 0.92 each on average; Ga2's p orbital along the axis of Vzz holds 0.75 electrons, and the two across it 0.83 each on average. These counts move charge from anions to cations, so they compare only between sites with like neighbours, and to about 0.03 electron. In our tests an imbalance of under 0.2 electron followed the gradient poorly.", "At Y and Co, a coarser mesh of k-points may change the gradient by up to a quarter, or by 0.04 × 10²¹ V/m² where it is small.", "Where the asymmetry is near 1, Vzz's sign and axis say little.", "The remaining notes are on the crystal's structure and ground state.", "In its magnetic order, a distortion strains the crystal by up to 0.2% and shifts atoms by up to 0.01 Å, which is averaged out in the structure that is given."]}, "run_times": {"this_property": ["r²SCAN single point with electric field gradients, 2 runs (14 atoms, spin-polarised): 1.7 min (420 k-points) and 2.2 min (832 k-points) on 16 vCPUs (AMD EPYC).", "r²SCAN single point (14 atoms, 400 k-points, spin-polarised): 2.4 min on 16 vCPUs (AMD EPYC).", "Together these used 1.7 vCPU-hours."]}}